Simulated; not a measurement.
{"formula": "La2MgMnSe5", "space_group": "Cmc2_1", "property": "refractive index and optical absorption", "method": {"name": "r²SCAN by independent particles, moved to HSE06's gap, without excitons, local fields, phonons or spin–orbit coupling", "program": "dft", "known_error": "We have no test on magnets, and in our tests on 54 other crystals with direct gaps over 1.2 eV, it missed the refractive index measured below the gap by 3% on average."}, "notes": ["In a magnet one shift for all transitions is crude, and those within an ion's own shell, which colour many such crystals, are missing. r²SCAN misplaces the f levels of La, so the transitions from or to them are unreliable.", "The onsets share the error of HSE06's gap. In our tests on eight chalcogenides of divalent manganese, HSE06 missed the measured gap by 0.3 eV on average, and was about 1 eV too narrow in the one oxide.", "The remaining notes are on the crystal's structure and ground state.", "r²SCAN can choose the wrong magnetic order, or give one to a crystal that really has none."], "caution": "Some of these results are doubtful; see the notes after them.", "structure": {"cell": {"a": 4.171, "b": 17.498, "c": 12.23}, "sites": [["La", "4a", 0, 0.114, 0], ["La", "4a", 0, 0.1315, 0.3841], ["Mg", "4a", 0, 0.2053, 0.6736], ["Mn", "4a", 0, 0.4407, 0.2314], ["Se", "4a", 0, 0.0496, 0.6261], ["Se", "4a", 0, 0.2877, 0.0246], ["Se", "4a", 0, 0.3101, 0.3299], ["Se", "4a", 0, 0.3564, 0.6869], ["Se", "4a", 0, 0.4969, 0.9128]], "relaxed_in": "r²SCAN", "starting_structure": "a calculated one from the Alexandria database"}, "values": {"refractive_index_at_long_wavelengths": 2.71, "electronic_permittivity": 7.36, "refractive_index_at_589_nm": 3.01, "refractive_index_at_589_nm_by_polarisation": {"along a": 3.02, "along b": 3.02, "along c": 3.0}, "birefringence_at_long_wavelengths": 0.02, "birefringence_at_589_nm": 0.014, "abbe_number": null, "onset_of_direct_absorption_at_1_per_μm_eV": 2.19, "onset_above_band_gap_eV": 0.5, "onset_of_direct_absorption_at_10_per_μm_eV": 3.03, "direct_absorption_at_589_nm_per_μm": 0.61, "efficiency_of_an_ideal_solar_cell_0.5_μm_thick_by_direct_absorption_percent": 14.4}, "ground_state": {"method": "r²SCAN", "program": "dft", "energy_above_hull_meV_per_atom": 20, "magnetic_order": "antiferromagnetic"}, "notes_on_the_results": {"notes": ["Every transition is moved up by 0.47 eV, which makes the least direct gap 1.89 eV, as in HSE06. The band gap in HSE06 is 1.69 eV, and without phonons nothing is absorbed between the two.", "The transition across r²SCAN's least direct gap is forbidden or nearly so: its Kane energy 2|p|²/m is under 0.01 eV. The first transition at that point whose mean Kane energy is 1 eV or more lies 1.66 eV higher.", "Some polarisation reaches 1 per μm at 2.14 eV, and at 2.27 eV all of them do, a spread of 0.13 eV. By axis, it is first reached at 2.14 eV along a, 2.27 eV along b and 2.16 eV along c.", "Up to 9 eV, the mean ε₂, smoothed, has a peak of 10 at 5.4 eV.", "Light of 589 nm lies above the direct gap, so the index there is the real part of a complex one, which we haven't tested and which can change fast with the wavelength. The mean index rises by 0.2529 from 656 to 486 nm, for an Abbe number of 8.0, which doesn't count, since the crystal absorbs at or near those wavelengths.", "Sunlight (AM1.5G) offers 22.7 mA/cm² above the band gap of 1.69 eV, of which a film 500 nm thick on a mirror, with no reflection at its front, absorbs 11.4. With only the radiative loss of a perfect absorber with that gap, a film's efficiency would be 14.4%.", "The remaining notes are on the crystal's structure and ground state.", "Without a U, the gap in r²SCAN of a compound with moments on an open d shell can be several times too narrow."]}, "run_times": {"this_property": ["HSE06 single point with band energies (36 atoms, 6 k-points, bands at 3 k-points, spin-polarised): 16 min on 32 vCPUs (Intel Xeon).", "PBEsol+U single point (36 atoms, 4 k-points, spin-polarised): 66 s on 4 vCPUs (Intel Xeon).", "HSE06 single point (36 atoms, 6 k-points, spin-polarised): 14 min on 32 vCPUs (AMD EPYC).", "r²SCAN single point with independent-particle optics, 2 runs (36 atoms, 48 k-points, spin-polarised): 7.0 min (1 k-point for the optics, 169 empty bands) and 2.3 h (278 empty bands) on 16 vCPUs.", "Together these used 55 vCPU-hours."]}}